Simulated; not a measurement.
{"formula": "Ba2In", "space_group": "Pnma", "property": "surface energy and work function", "of": {"face": "(2 1 0)", "termination": "BaIn, with Ba at 0.41 Å beneath it as cut"}, "method": {"name": "r²SCAN on a slab", "program": "dft"}, "notes": ["The cut breaks 11.4 Ba–Ba (4.08 to 4.43 Å) and 10.1 Ba–In (3.62 to 4.23 Å) bonds per nm², for the two new faces together.", "The slab is bare and stoichiometric. A learned potential (PET-OMat) chose its cut and starting positions, from which r²SCAN relaxed it."], "caution": "Some of these results are doubtful; see the notes after them.", "structure": {"cell": {"a": 8.243, "b": 5.926, "c": 10.975}, "sites": [["Ba", "4c", 0.0198, 0.25, 0.1899], ["Ba", "4c", 0.1729, 0.25, 0.5752], ["In", "4c", 0.2361, 0.25, 0.8955]], "relaxed_in": "r²SCAN", "starting_structure": "a calculated one from the Materials Project", "slab": {"atoms": 48, "thickness_A": 13.5, "surface_cell": {"a": 10.98, "b": 14.44, "gamma": 90.0}}}, "values": {"surface_energy_J_per_m2": null, "work_function_eV": null}, "ground_state": {"method": "r²SCAN", "program": "dft", "energy_above_hull_meV_per_atom": 10, "magnetic_order": "ferromagnetic", "kind_of_order_is_decided_in_this_method": false}, "notes_on_the_results": {"notes": ["More than 3.5 Å below the face, neighbouring atoms move 0.5 Å against each other as the slab relaxes, so it may no longer be a piece of this crystal. So its figures are unreliable, and none is given as a value.", "The remaining notes are on the crystal's structure and ground state.", "Learned potentials relaxed some other structures of this formula and put them higher, and DFT didn't calculate them, so one may still be lower.", "The magnetic order is undecided, since the lowest states are too close to rank with confidence. DFT often gives a metal weak moments that the real one lacks, so this one's may not be real."], "on_the_method": {"known_error": "None applies, since it gives no value."}}, "run_times": {"this_property": ["The learned potential PET-OMat, first guess at the structure, which DFT may not use (12 atoms): 9 s on 4 vCPUs (AMD EPYC).", "The learned potential PET-OMat, screening and relaxations of candidate slabs, 3 runs (at most 96 atoms): from 27 s (1 face) to 3.4 min (13 faces) on 16 vCPUs, summing to 4.7 min.", "r²SCAN relaxation in a fixed cell, 4 runs (spin-polarised, cell with vacuum): from 94 s (12 atoms, 35 k-points, 5 steps) to 14 min (24 atoms, 28 k-points, 7 steps) on 16 vCPUs (AMD EPYC), summing to 28 min.", "r²SCAN single point, 10 runs (spin-polarised): from 95 s (12 atoms, 400 k-points) to 6.1 min (48 atoms, 20 k-points, cell with vacuum) on 16 vCPUs (AMD EPYC), summing to 31 min.", "Together these used 17 vCPU-hours.", "These runs were for 4 cuts of its faces together."]}}